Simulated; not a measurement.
{"material": "amorphous SiO₂/largely crystalline HfO₂ with an oxide layer of 75% Nb and 25% Ga", "family": "dipole layers between amorphous silica and largely crystalline hafnia", "design": {"dopant": "Ga", "codopant": "Nb", "share": 75}, "added_cations_1e14_per_cm2": {"Ga": 1.81, "Nb": 5.44}, "method": "Learned potentials made this structure. NEP89 quenched the two films, and PET-MAD relaxed them, and then, with every mass set to 25 u, melted the middle of the stack at 5000 K, held it at 3200 K for 4.5 ps, cooled it to 1400 K in 9 ps and then to 100 K, and relaxed it. r²SCAN at 500 eV (PAW, Γ point, dipole correction) then relaxed it for up to 12 steps, towards 0.12 eV/Å. Atoms tagged 0 stayed where the potentials put them, and those tagged 2 moved as one body. The undoped stacks' and crystalline oxides' values were calculated beforehand in the DFT code, with the same PAW files. A threshold shift is the vacuum step of a blank, which is the same stack with a layer of HfO₂, less this stack's.", "check_against_measurements": "This method missed its check: for six elements, differences between mean shifts were 0.32 V off, where 0.25 was allowed and predicting no change gives 0.44. That supports a large change's direction, and not its size. The other quantities are unchecked. No measured shift was compared for Ga. No measured shift was compared for Nb.", "limits": "There is no silicon channel, gate metal or fixed charge, and the layer was put at the interface by hand. The potentials have no explicit long-range electrostatics. PET-MAD's energies favour large dipoles more than r²SCAN's do, so it probably exaggerates differences between layers. The slab's free faces can set its gap. The melt's height is fixed by an assumed volume for each oxide, which the added thickness mostly repeats.", "note": "This is one small glass. Its step scatters from glass to glass by 0.6 to 1.2 V, depending on the layer, so only the mean of many is a prediction. A state's shares are as the DFT code divides it among the atoms, and another division would give other shares.", "zero_of_the_shifts": "The blank only adds HfO₂ to HfO₂, which should shift nothing, yet its vacuum step lies 0.26 ± 0.05 V from that of the stack with no layer, for an unknown cause. So the zero of these shifts is unsure by about that much, and those from the blank were mostly more negative than the measured ones. This layer's mean shift is negative from the blank and positive from the stack with no layer, so the calculation doesn't show which way it moves a threshold.", "threshold_shift_of_all_cells_V": {"mean": -0.053, "standard_error": 0.064, "cells": 125, "mean_from_the_stack_with_no_layer": 0.201}, "r2SCAN": {"vacuum_step_hafnia_less_silica_eV": -2.001, "slab_gap_eV": 3.206, "highest_filled_state_shares": {"Si": 0.02, "O": 0.95, "Hf": 0.01, "Ga": 0.01, "Nb": 0.0}, "lowest_empty_state_shares": {"Si": 0.0, "O": 0.32, "Hf": 0.06, "Ga": 0.0, "Nb": 0.62}, "threshold_shift_V": 0.375, "largest_force_left_eV_per_angstrom": 0.112, "dopants": {"Ga": {"effective_coordination_number": 3.76, "oxygen_bond_angstrom": 1.834, "share_of_its_oxygens_on_Si": 0.62, "share_of_its_oxygens_on_Hf": 0.38}, "Nb": {"effective_coordination_number": 4.9, "oxygen_bond_angstrom": 1.936, "share_of_its_oxygens_on_Si": 0.15, "share_of_its_oxygens_on_Hf": 0.69}}, "Si_O_Si_bridges": 42, "oxygens_on_one_Si": 12, "O_O_bonds": 0}, "structure_from_the_learned_potentials": {"cell_angstrom": [10.5, 10.5, 30.0], "elements": "Si Si O O Si O O Si O Si Si Si O O O O Si Si O O O O Si O O O O O Si O Si O O O O O Si O Si O Si O O O O O O O O O Si O Si Si Si Si O Si O O O O O Si Si O O O O O O Si O O O O O O Hf O O O O O Hf O O Hf O Hf O O Hf O O O Hf Hf O Hf Hf O O Hf O O O O Hf Hf O Hf Hf Hf O O O O Hf O O O O O O O Hf O Hf Hf O O Hf O O O O Hf Hf Hf O Hf O O Ga Ga Nb O Nb O O Nb O O O O Nb O O O O O O O Nb Nb O O O O", "tags": "10011110111001011101001010100101101010011100011111101000111000010011101011221221211222222111112112122221121222212121111222111111212221212121112211111111111111111111111111", "positions_angstrom": [[7.001, 5.978, 13.361], [10.06, 7.42, 6.542], [2.42, 7.739, 7.68], [3.342, 8.227, 10.066], [8.332, 2.522, 11.482], [0.617, 3.409, 9.736], [6.249, 5.816, 10.06], [6.4, 3.985, 7.088], [6.051, 0.433, 11.048], [2.795, 1.619, 12.167], [5.883, 1.189, 12.447], [7.18, 6.887, 6.235], [9.618, 8.591, 7.594], [4.425, 1.874, 12.388], [2.889, 2.609, 8.604], [0.36, 9.718, 10.213], [0.603, 3.559, 11.357], [7.621, 5.022, 9.71], [6.654, 5.325, 6.146], [1.248, 4.492, 17.171], [2.307, 5.9, 5.884], [6.117, 7.909, 5.505], [5.13, 5.248, 11.108], [0.992, 3.598, 7.078], [4.331, 4.109, 10.235], [8.722, 7.001, 5.676], [10.292, 7.635, 11.632], [6.251, 1.048, 8.652], [8.091, 9.01, 7.958], [5.947, 5.028, 12.518], [3.432, 8.661, 8.53], [2.377, 0.808, 10.81], [8.398, 9.395, 11.824], [0.709, 1.144, 8.526], [7.769, 3.843, 10.801], [4.889, 4.062, 7.658], [9.601, 6.188, 11.487], [2.571, 5.163, 8.359], [4.986, 8.916, 6.13], [3.215, 8.313, 12.812], [1.554, 0.14, 9.548], [8.463, 2.602, 15.76], [0.806, 8.001, 5.638], [0.138, 6.085, 7.302], [6.625, 2.439, 6.507], [6.26, 0.064, 13.599], [8.347, 1.382, 10.336], [8.46, 5.942, 12.623], [9.847, 2.7, 12.011], [8.898, 5.99, 10.002], [4.058, 7.875, 11.463], [2.778, 10.134, 8.523], [9.996, 9.245, 11.565], [1.266, 2.675, 8.413], [3.678, 4.028, 8.724], [6.469, 0.862, 7.027], [3.972, 6.268, 11.519], [5.264, 3.244, 16.863], [7.23, 2.159, 12.68], [7.447, 4.266, 8.287], [7.717, 10.283, 6.971], [4.834, 8.659, 7.736], [3.55, 8.438, 5.443], [7.127, 0.437, 9.861], [1.484, 5.181, 7.133], [7.299, 7.582, 7.721], [0.298, 5.109, 11.686], [7.734, 9.512, 9.423], [7.248, 0.241, 16.989], [5.354, 0.035, 6.102], [2.385, 0.844, 13.508], [2.321, 7.546, 6.065], [2.44, 9.635, 19.034], [5.652, 2.075, 15.844], [3.656, 4.333, 24.506], [6.101, 7.828, 24.553], [7.65, 2.528, 19.003], [6.421, 6.076, 22.741], [7.538, 0.828, 23.021], [0.089, 10.144, 12.76], [3.7, 6.072, 22.545], [9.462, 5.143, 16.211], [2.558, 7.709, 20.766], [8.954, 9.575, 22.544], [7.538, 4.327, 23.027], [8.908, 7.828, 24.502], [3.654, 0.828, 24.496], [2.289, 7.825, 23.023], [6.096, 0.823, 24.546], [10.2, 3.214, 16.535], [2.44, 2.609, 19.037], [7.778, 0.791, 20.86], [9.118, 9.607, 20.522], [1.43, 9.006, 15.048], [8.902, 0.83, 24.498], [8.215, 7.766, 20.9], [1.276, 4.36, 19.269], [10.202, 6.075, 24.13], [0.282, 6.24, 19.392], [2.289, 4.327, 23.027], [4.954, 9.573, 24.125], [6.42, 2.578, 22.739], [1.174, 9.576, 22.743], [0.74, 0.311, 14.439], [2.931, 6.356, 15.227], [6.1, 4.323, 24.557], [10.255, 4.204, 20.656], [8.948, 2.581, 22.545], [4.951, 6.074, 24.133], [2.286, 0.828, 23.026], [3.699, 2.584, 22.547], [9.054, 5.982, 20.416], [7.541, 7.825, 23.027], [3.887, 2.518, 20.439], [1.17, 6.075, 22.736], [6.521, 4.296, 17.164], [6.598, 7.507, 13.642], [0.284, 8.776, 20.006], [9.132, 2.537, 20.377], [8.906, 4.333, 24.503], [3.702, 9.573, 22.541], [1.169, 2.576, 22.736], [2.712, 5.968, 18.678], [4.952, 9.979, 18.422], [10.324, 0.906, 20.448], [9.102, 10.251, 15.321], [1.297, 0.923, 19.018], [2.583, 4.39, 20.874], [10.201, 9.575, 24.132], [4.025, 6.205, 20.403], [0.851, 7.823, 24.553], [0.845, 0.828, 24.554], [4.951, 2.576, 24.132], [10.426, 2.729, 18.554], [0.849, 4.324, 24.553], [7.722, 4.379, 20.864], [3.658, 7.826, 24.495], [3.962, 9.532, 20.464], [10.2, 2.576, 24.13], [6.632, 0.734, 19.019], [2.551, 0.862, 20.884], [7.338, 1.151, 15.254], [6.425, 9.574, 22.733], [8.948, 6.078, 22.544], [6.818, 8.94, 12.577], [2.81, 5.373, 16.783], [8.977, 9.5, 17.072], [4.255, 9.231, 15.481], [1.324, 7.79, 18.765], [0.586, 2.103, 15.275], [7.971, 9.609, 18.888], [6.449, 4.369, 19.235], [2.702, 8.06, 17.245], [2.398, 0.681, 17.065], [5.198, 2.682, 18.478], [3.976, 4.052, 16.481], [2.97, 8.107, 14.663], [1.986, 3.044, 12.033], [8.068, 5.545, 18.666], [7.094, 5.395, 14.881], [5.122, 4.175, 20.656], [5.506, 8.492, 11.413], [5.447, 5.874, 18.915], [5.124, 0.848, 20.472], [7.855, 5.828, 16.566], [3.532, 9.769, 17.199], [10.235, 0.152, 17.794], [8.046, 7.675, 16.636], [0.016, 8.144, 17.507], [5.058, 7.929, 20.564]]}, "structure_after_r2SCAN": {"cell_angstrom": [10.5, 10.5, 30.0], "elements": "Si Si O O Si O O Si O Si Si Si O O O O Si Si O O O O Si O O O O O Si O Si O O O O O Si O Si O Si O O O O O O O O O Si O Si Si Si Si O Si O O O O O Si Si O O O O O O Si O O O O O O Hf O O O O O Hf O O Hf O Hf O O Hf O O O Hf Hf O Hf Hf O O Hf O O O O Hf Hf O Hf Hf Hf O O O O Hf O O O O O O O Hf O Hf Hf O O Hf O O O O Hf Hf Hf O Hf O O Ga Ga Nb O Nb O O Nb O O O O Nb O O O O O O O Nb Nb O O O O", "tags": "10011110111001011101001010100101101010011100011111101000111000010011101011221221211222222111112112122221121222212121111222111111212221212121112211111111111111111111111111", "positions_angstrom": [[7.048, 5.887, 13.326], [10.06, 7.42, 6.542], [2.42, 7.739, 7.68], [3.326, 8.202, 10.052], [8.338, 2.477, 11.471], [0.642, 3.391, 9.758], [6.292, 5.803, 10.072], [6.4, 3.985, 7.088], [6.058, 0.368, 11.031], [2.822, 1.542, 12.159], [5.896, 1.116, 12.434], [7.18, 6.887, 6.235], [9.618, 8.591, 7.594], [4.45, 1.818, 12.367], [2.889, 2.609, 8.604], [0.356, 9.685, 10.179], [0.629, 3.507, 11.38], [7.647, 4.984, 9.716], [6.654, 5.325, 6.146], [1.356, 4.154, 17.066], [2.307, 5.9, 5.884], [6.117, 7.909, 5.505], [5.166, 5.192, 11.085], [0.992, 3.598, 7.078], [4.37, 4.057, 10.214], [8.722, 7.001, 5.676], [10.332, 7.578, 11.602], [6.251, 1.048, 8.652], [8.091, 9.01, 7.958], [5.959, 4.968, 12.5], [3.432, 8.661, 8.53], [2.372, 0.772, 10.797], [8.425, 9.315, 11.81], [0.709, 1.144, 8.526], [7.744, 3.785, 10.793], [4.889, 4.062, 7.658], [9.657, 6.124, 11.476], [2.571, 5.163, 8.359], [4.986, 8.916, 6.13], [3.14, 8.155, 12.765], [1.545, 0.125, 9.534], [8.55, 2.311, 15.661], [0.806, 8.001, 5.638], [0.138, 6.085, 7.302], [6.625, 2.439, 6.507], [6.281, -0.054, 13.541], [8.36, 1.338, 10.326], [8.505, 5.858, 12.595], [9.846, 2.673, 12.002], [8.957, 5.905, 9.997], [4.032, 7.798, 11.431], [2.778, 10.134, 8.523], [10.018, 9.183, 11.53], [1.266, 2.675, 8.413], [3.678, 4.028, 8.724], [6.469, 0.862, 7.027], [3.982, 6.193, 11.456], [5.384, 2.904, 16.741], [7.248, 2.072, 12.665], [7.447, 4.266, 8.287], [7.717, 10.283, 6.971], [4.834, 8.659, 7.736], [3.55, 8.438, 5.443], [7.127, 0.417, 9.847], [1.484, 5.181, 7.133], [7.299, 7.582, 7.721], [0.359, 5.061, 11.725], [7.718, 9.485, 9.423], [7.396, -0.089, 16.887], [5.354, 0.035, 6.102], [2.484, 0.675, 13.467], [2.321, 7.546, 6.065], [2.628, 9.225, 18.855], [5.75, 1.72, 15.738], [3.848, 3.906, 24.364], [6.293, 7.4, 24.412], [7.786, 2.127, 18.874], [6.613, 5.648, 22.6], [7.73, 0.4, 22.88], [0.122, 10.082, 12.722], [3.892, 5.645, 22.404], [9.565, 4.864, 16.057], [2.731, 7.311, 20.633], [9.147, 9.148, 22.403], [7.73, 3.899, 22.886], [9.101, 7.4, 24.36], [3.847, 0.401, 24.355], [2.481, 7.397, 22.881], [6.288, 0.396, 24.405], [10.272, 2.931, 16.446], [2.569, 2.194, 18.911], [7.954, 0.374, 20.727], [9.296, 9.198, 20.38], [1.454, 8.691, 14.985], [9.094, 0.402, 24.356], [8.4, 7.358, 20.759], [1.433, 3.964, 19.143], [10.395, 5.648, 23.989], [0.446, 5.859, 19.29], [2.481, 3.899, 22.886], [5.146, 9.146, 23.983], [6.612, 2.15, 22.597], [1.367, 9.149, 22.602], [0.891, 0.059, 14.403], [2.905, 5.955, 15.032], [6.292, 3.895, 24.415], [10.43, 3.801, 20.54], [9.14, 2.153, 22.403], [5.144, 5.647, 23.991], [2.478, 0.4, 22.884], [3.891, 2.156, 22.405], [9.224, 5.571, 20.282], [7.733, 7.398, 22.885], [4.048, 2.101, 20.288], [1.362, 5.648, 22.594], [6.667, 3.922, 17.045], [6.661, 7.414, 13.622], [0.492, 8.446, 19.854], [9.295, 2.139, 20.232], [9.099, 3.906, 24.361], [3.894, 9.146, 22.399], [1.361, 2.149, 22.594], [2.866, 5.579, 18.541], [5.124, 9.592, 18.273], [10.482, 0.515, 20.294], [9.183, 9.941, 15.195], [1.451, 0.494, 18.876], [2.769, 3.989, 20.728], [10.394, 9.148, 23.99], [4.18, 5.8, 20.26], [1.043, 7.396, 24.411], [1.037, 0.4, 24.413], [5.143, 2.149, 23.99], [10.543, 2.362, 18.431], [1.042, 3.896, 24.412], [7.894, 3.964, 20.73], [3.85, 7.399, 24.354], [4.132, 9.118, 20.314], [10.392, 2.149, 23.988], [6.8, 0.328, 18.898], [2.722, 0.426, 20.737], [7.458, 0.847, 15.155], [6.617, 9.147, 22.592], [9.14, 5.65, 22.403], [6.838, 8.836, 12.522], [2.906, 5.017, 16.615], [9.092, 9.15, 16.92], [4.327, 8.836, 15.312], [1.475, 7.398, 18.598], [0.696, 1.828, 15.239], [8.144, 9.222, 18.749], [6.603, 3.956, 19.123], [2.855, 7.65, 17.066], [2.566, 0.284, 16.895], [5.317, 2.33, 18.35], [4.111, 3.736, 16.359], [2.957, 7.743, 14.579], [1.987, 2.957, 12.082], [8.228, 5.141, 18.551], [7.138, 5.234, 14.817], [5.309, 3.733, 20.552], [5.471, 8.432, 11.428], [5.608, 5.473, 18.804], [5.291, 0.447, 20.342], [7.966, 5.509, 16.488], [3.705, 9.384, 17.048], [10.4, -0.228, 17.624], [8.183, 7.36, 16.576], [0.18, 7.763, 17.368], [5.224, 7.52, 20.42]]}, "run_times": ["melt and quench of 2 cells with the learned potential PET-MAD, 64 runs (170 atoms): 2,083 to 6,668 s each on 4 vCPUs (AMD EPYC, Intel Xeon).", "r²SCAN relaxation, 128 runs (170 atoms): 102 to 1,479 s each on 16 vCPUs (AMD EPYC, Intel Xeon).", "HSE06 single point, 4 runs (170 atoms): 487 to 857 s each on 16 vCPUs (AMD EPYC, Intel Xeon)."]}